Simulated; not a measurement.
{"material": "amorphous SiO₂/largely crystalline HfO₂ with an oxide layer of 50% Lu and 50% Tl", "family": "dipole layers between amorphous silica and largely crystalline hafnia", "design": {"dopant": "Tl", "codopant": "Lu", "share": 50}, "added_cations_1e14_per_cm2": {"Lu": 3.63, "Tl": 3.63}, "method": "Learned potentials made this structure. NEP89 quenched the two films, and PET-MAD relaxed them, and then, with every mass set to 25 u, melted the middle of the stack at 5000 K, held it at 3200 K for 4.5 ps, cooled it to 1400 K in 9 ps and then to 100 K, and relaxed it. r²SCAN at 500 eV (PAW, Γ point, dipole correction) then relaxed it for up to 12 steps, towards 0.12 eV/Å. Atoms tagged 0 stayed where the potentials put them, and those tagged 2 moved as one body. The undoped stacks' and crystalline oxides' values were calculated beforehand in the DFT code, with the same PAW files. A threshold shift is the vacuum step of a blank, which is the same stack with a layer of HfO₂, less this stack's.", "check_against_measurements": "This method missed its check: for six elements, differences between mean shifts were 0.32 V off, where 0.25 was allowed and predicting no change gives 0.44. That supports a large change's direction, and not its size. The other quantities are unchecked. No measured shift was compared for Lu. No measured shift was compared for Tl.", "limits": "There is no silicon channel, gate metal or fixed charge, and the layer was put at the interface by hand. The potentials have no explicit long-range electrostatics. PET-MAD's energies favour large dipoles more than r²SCAN's do, so it probably exaggerates differences between layers. The slab's free faces can set its gap. The melt's height is fixed by an assumed volume for each oxide, which the added thickness mostly repeats.", "note": "This is one small glass. Its step scatters from glass to glass by 0.6 to 1.2 V, depending on the layer, so only the mean of many is a prediction. A state's shares are as the DFT code divides it among the atoms, and another division would give other shares.", "zero_of_the_shifts": "The blank only adds HfO₂ to HfO₂, which should shift nothing, yet its vacuum step lies 0.26 ± 0.05 V from that of the stack with no layer, for an unknown cause. So the zero of these shifts is unsure by about that much, and those from the blank were mostly more negative than the measured ones.", "threshold_shift_of_all_cells_V": {"mean": -0.734, "standard_error": 0.084, "cells": 125, "mean_from_the_stack_with_no_layer": -0.454}, "r2SCAN": {"vacuum_step_hafnia_less_silica_eV": -1.34, "slab_gap_eV": 3.476, "highest_filled_state_shares": {"O": 0.62, "Si": 0.01, "Hf": 0.02, "Tl": 0.32, "Lu": 0.03}, "lowest_empty_state_shares": {"O": 0.39, "Si": 0.0, "Hf": 0.61, "Tl": 0.0, "Lu": 0.0}, "threshold_shift_V": -0.049, "largest_force_left_eV_per_angstrom": 0.09, "dopants": {"Lu": {"effective_coordination_number": 5.19, "oxygen_bond_angstrom": 2.165, "share_of_its_oxygens_on_Si": 0.19, "share_of_its_oxygens_on_Hf": 0.9}, "Tl": {"effective_coordination_number": 4.59, "oxygen_bond_angstrom": 2.743, "share_of_its_oxygens_on_Si": 0.32, "share_of_its_oxygens_on_Hf": 0.79}}, "Si_O_Si_bridges": 44, "oxygens_on_one_Si": 8, "O_O_bonds": 0}, "structure_from_the_learned_potentials": {"cell_angstrom": [10.5, 10.5, 29.0], "elements": "O O O Si O O Si Si O O O O O O Si O O Si Si O O O Si O O Si Si Si Si O O O Si Si O O O O O O O O O Si O Si O O O O O O Si Si Si O Si O Si O Si O O Si O Si Si O O O O O O O Hf O O O Hf O O O Hf O O O O Hf Hf Hf O Hf Hf Hf O Hf Hf O Hf O Hf Hf O O O Hf Hf O O O O O Hf O O O Hf O O O Hf Hf O Hf O Hf Hf O O O O O O O O O Hf O O O O O O O O Tl O O O Lu O Lu O Tl Tl Tl Lu Lu O O", "tags": "0010101110110011100001100000111101010111100011001100110001111111000011002121222112111212221121211121112122122111121222122221211111122211222212121111111111111111", "positions_angstrom": [[1.993, 1.491, 8.829], [4.124, 2.274, 7.432], [1.681, 9.128, 12.208], [9.264, 4.665, 5.907], [8.514, 8.525, 9.62], [5.684, 2.677, 5.4], [4.841, 9.695, 9.486], [3.568, 4.132, 11.228], [8.49, 0.391, 10.491], [8.797, 4.752, 7.462], [7.215, 8.844, 11.733], [0.903, 5.764, 9.615], [2.145, 7.383, 7.892], [10.11, 0.345, 8.584], [6.419, 5.056, 10.647], [9.726, 9.198, 12.134], [3.428, 3.422, 9.778], [0.971, 0.713, 7.821], [4.201, 2.12, 5.826], [4.209, 0.537, 5.464], [8.827, 8.846, 5.917], [3.749, 3.201, 12.518], [8.778, 10.088, 9.104], [0.707, 1.694, 6.538], [6.186, 9.282, 5.896], [2.077, 8.446, 6.659], [9.853, 7.606, 6.227], [4.667, 9.713, 6.285], [3.557, 1.766, 13.246], [4.144, 8.915, 12.584], [7.288, 4.101, 11.622], [6.598, 4.604, 9.088], [0.854, 7.152, 8.856], [8.804, 3.562, 11.353], [7.365, 2.613, 7.531], [4.872, 5.102, 11.093], [4.688, 10.034, 7.873], [3.318, 9.414, 10.08], [0.475, 6.846, 12.077], [0.665, 8.349, 9.948], [2.961, 0.781, 12.081], [10.065, 7.369, 7.853], [2.804, 2.816, 5.253], [7.881, 3.848, 8.449], [5.483, 0.097, 10.662], [9.085, 3.212, 14.264], [1.689, 9.894, 7.264], [1.978, 3.761, 7.53], [9.986, 4.642, 11.425], [7.16, 6.487, 10.736], [3.549, 8.567, 5.984], [7.71, 10.076, 7.92], [3.074, 9.718, 11.665], [0.784, 5.501, 11.215], [2.926, 2.761, 8.399], [8.186, 3.61, 5.234], [1.425, 3.113, 6.145], [5.771, 8.316, 9.487], [8.397, 10.049, 11.865], [7.762, 0.368, 13.053], [7.122, 8.009, 10.292], [9.225, 2.67, 12.664], [5.1, 1.253, 13.447], [0.469, 8.359, 11.544], [9.304, 6.249, 5.491], [7.235, 2.443, 5.909], [7.643, 9.903, 6.31], [7.726, 0.898, 5.618], [8.735, 3.215, 9.73], [2.225, 4.947, 11.629], [0.268, 4.088, 5.574], [0.856, 7.983, 5.676], [8.359, 4.826, 23.713], [9.632, 8.581, 20.074], [1.815, 3.074, 23.337], [6.047, 7.496, 17.218], [8.357, 1.327, 23.709], [0.343, 10.075, 21.952], [9.73, 8.324, 22.238], [1.944, 4.52, 19.458], [3.976, 1.349, 20.127], [0.341, 3.076, 21.95], [5.757, 9.985, 12.802], [0.65, 7.894, 16.429], [8.744, 3.307, 17.876], [3.066, 10.082, 21.754], [2.13, 8.8, 19.169], [1.816, 10.075, 23.339], [1.816, 6.573, 23.333], [7.066, 6.574, 23.341], [5.916, 10.271, 19.047], [0.226, 4.462, 18.222], [4.482, 8.326, 22.236], [3.82, 9.932, 19.49], [3.11, 8.326, 23.705], [7.841, 9.811, 19.625], [5.623, 6.71, 18.995], [9.538, 4.617, 20.096], [7.062, 3.074, 23.338], [8.828, 9.493, 17.84], [7.803, 3.381, 19.611], [2.523, 6.581, 19.607], [0.667, 1.325, 23.765], [1.097, 5.105, 16.592], [3.11, 4.824, 23.704], [9.729, 1.325, 22.238], [9.389, 1.38, 17.414], [5.918, 8.328, 23.766], [5.592, 3.073, 21.948], [4.407, 8.073, 20.125], [7.09, 7.943, 19.689], [9.825, 4.608, 14.557], [5.436, 1.432, 17.715], [3.068, 6.576, 21.75], [8.684, 7.618, 15.171], [5.594, 6.576, 21.951], [4.477, 1.324, 22.238], [0.669, 4.827, 23.763], [3.709, 6.497, 18.078], [8.317, 10.075, 21.754], [7.065, 10.075, 23.338], [9.728, 4.825, 22.238], [8.36, 8.325, 23.711], [10.031, 6.277, 15.754], [0.669, 8.322, 23.764], [3.603, 3.332, 19.605], [0.348, 8.721, 18.195], [5.316, 2.268, 15.984], [3.502, 2.796, 17.743], [0.631, 2.537, 17.726], [3.729, 0.122, 17.584], [8.316, 6.575, 21.755], [0.344, 6.574, 21.944], [5.918, 4.824, 23.762], [5.93, 2.832, 19.052], [0.617, 6.681, 18.969], [4.481, 4.824, 22.234], [5.916, 1.324, 23.764], [3.063, 3.07, 21.751], [3.108, 1.326, 23.714], [4.43, 5.074, 20.135], [8.314, 3.078, 21.754], [8.695, 1.281, 19.532], [5.596, 10.076, 21.945], [0.599, 0.088, 17.304], [6.653, 4.728, 16.291], [2.672, 1.764, 14.59], [7.039, 5.268, 19.318], [9.39, 1.926, 15.318], [8.793, 6.59, 19.545], [9.184, 5.885, 17.471], [7.373, 8.776, 16.249], [7.489, 3.413, 14.465], [3.822, 8.17, 15.998], [3.299, 4.736, 15.784], [0.341, 9.782, 14.668], [2.221, 1.478, 16.67], [6.853, 1.462, 14.869], [7.328, 0.847, 16.912], [6.145, 9.632, 14.752]]}, "structure_after_r2SCAN": {"cell_angstrom": [10.5, 10.5, 29.0], "elements": "O O O Si O O Si Si O O O O O O Si O O Si Si O O O Si O O Si Si Si Si O O O Si Si O O O O O O O O O Si O Si O O O O O O Si Si Si O Si O Si O Si O O Si O Si Si O O O O O O O Hf O O O Hf O O O Hf O O O O Hf Hf Hf O Hf Hf Hf O Hf Hf O Hf O Hf Hf O O O Hf Hf O O O O O Hf O O O Hf O O O Hf Hf O Hf O Hf Hf O O O O O O O O O Hf O O O O O O O O Tl O O O Lu O Lu O Tl Tl Tl Lu Lu O O", "tags": "0010101110110011100001100000111101010111100011001100110001111111000011002121222112111212221121211121112122122111121222122221211111122211222212121111111111111111", "positions_angstrom": [[1.993, 1.491, 8.829], [4.124, 2.274, 7.432], [1.793, 9.032, 12.219], [9.264, 4.665, 5.907], [8.558, 8.536, 9.621], [5.684, 2.677, 5.4], [4.88, 9.678, 9.468], [3.556, 4.203, 11.182], [8.473, 0.426, 10.459], [8.797, 4.752, 7.462], [7.293, 8.876, 11.734], [0.904, 5.766, 9.603], [2.145, 7.383, 7.892], [10.11, 0.345, 8.584], [6.428, 5.079, 10.638], [9.832, 9.317, 12.076], [3.423, 3.469, 9.75], [0.971, 0.713, 7.821], [4.201, 2.12, 5.826], [4.209, 0.537, 5.464], [8.827, 8.846, 5.917], [3.718, 3.233, 12.433], [8.779, 10.101, 9.098], [0.707, 1.694, 6.538], [6.186, 9.282, 5.896], [2.077, 8.446, 6.659], [9.853, 7.606, 6.227], [4.667, 9.713, 6.285], [3.584, 1.788, 13.127], [4.26, 8.92, 12.566], [7.281, 4.086, 11.591], [6.616, 4.639, 9.078], [0.854, 7.152, 8.856], [8.81, 3.582, 11.308], [7.365, 2.613, 7.531], [4.875, 5.156, 11.069], [4.688, 10.034, 7.873], [3.377, 9.341, 10.07], [0.426, 6.875, 12.067], [0.707, 8.36, 9.939], [2.998, 0.743, 12.01], [10.065, 7.369, 7.853], [2.804, 2.816, 5.253], [7.881, 3.848, 8.449], [5.51, 0.116, 10.616], [9.297, 3.407, 14.167], [1.689, 9.894, 7.264], [1.978, 3.761, 7.53], [9.928, 4.723, 11.34], [7.185, 6.502, 10.767], [3.549, 8.567, 5.984], [7.71, 10.076, 7.92], [3.151, 9.668, 11.647], [0.76, 5.537, 11.206], [2.926, 2.761, 8.399], [8.186, 3.61, 5.234], [1.425, 3.113, 6.145], [5.833, 8.319, 9.478], [8.462, 10.098, 11.84], [7.837, 0.446, 13.011], [7.173, 8.02, 10.306], [9.327, 2.728, 12.602], [5.152, 1.354, 13.297], [0.522, 8.382, 11.534], [9.304, 6.249, 5.491], [7.235, 2.443, 5.909], [7.643, 9.903, 6.31], [7.726, 0.898, 5.618], [8.741, 3.201, 9.701], [2.219, 5.017, 11.614], [0.268, 4.088, 5.574], [0.856, 7.983, 5.676], [8.488, 5.137, 23.506], [9.77, 8.888, 19.862], [1.944, 3.384, 23.13], [6.206, 7.718, 17.024], [8.485, 1.638, 23.502], [0.472, 10.386, 21.745], [9.858, 8.635, 22.031], [2.101, 4.847, 19.273], [4.13, 1.66, 19.913], [0.47, 3.387, 21.743], [5.82, 10.064, 12.75], [0.738, 8.171, 16.198], [8.894, 3.604, 17.684], [3.195, 10.392, 21.547], [2.273, 9.096, 18.945], [1.944, 10.385, 23.132], [1.944, 6.884, 23.126], [7.195, 6.885, 23.134], [6.052, 10.56, 18.83], [0.395, 4.76, 18.047], [4.61, 8.637, 22.028], [3.954, 10.234, 19.298], [3.238, 8.637, 23.498], [7.978, 10.109, 19.427], [5.763, 6.992, 18.812], [9.678, 4.928, 19.899], [7.191, 3.384, 23.131], [8.966, 9.803, 17.64], [7.956, 3.679, 19.406], [2.667, 6.904, 19.402], [0.795, 1.636, 23.558], [1.222, 5.353, 16.382], [3.238, 5.134, 23.496], [9.858, 1.635, 22.031], [9.55, 1.671, 17.263], [6.047, 8.639, 23.558], [5.72, 3.384, 21.74], [4.534, 8.372, 19.917], [7.22, 8.25, 19.494], [10.022, 4.829, 14.334], [5.566, 1.732, 17.537], [3.197, 6.887, 21.542], [8.744, 7.8, 14.942], [5.723, 6.887, 21.744], [4.606, 1.634, 22.031], [0.797, 5.138, 23.556], [3.846, 6.78, 17.874], [8.446, 10.386, 21.547], [7.193, 10.385, 23.13], [9.856, 5.136, 22.031], [8.488, 8.635, 23.504], [10.156, 6.542, 15.537], [0.797, 8.633, 23.557], [3.759, 3.653, 19.41], [0.494, 9.002, 17.971], [5.344, 2.488, 15.77], [3.647, 3.135, 17.564], [0.785, 2.806, 17.697], [3.844, 0.438, 17.423], [8.445, 6.885, 21.548], [0.473, 6.885, 21.736], [6.046, 5.135, 23.555], [6.083, 3.146, 18.847], [0.755, 6.981, 18.759], [4.609, 5.135, 22.026], [6.044, 1.635, 23.557], [3.191, 3.381, 21.543], [3.237, 1.637, 23.506], [4.579, 5.399, 19.934], [8.442, 3.389, 21.546], [8.818, 1.583, 19.365], [5.724, 10.386, 21.738], [0.761, 0.369, 17.125], [6.78, 4.994, 16.125], [2.689, 1.773, 14.452], [7.182, 5.564, 19.12], [9.725, 2.191, 15.225], [8.936, 6.889, 19.327], [9.324, 6.176, 17.263], [7.532, 8.993, 16.085], [7.708, 3.608, 14.41], [3.944, 8.5, 15.809], [3.437, 5.072, 15.581], [0.475, 10.199, 14.483], [2.343, 1.78, 16.551], [6.896, 1.709, 14.685], [7.469, 1.201, 16.717], [6.172, 9.801, 14.698]]}, "run_times": ["melt and quench of 2 cells with the learned potential PET-MAD, 64 runs (160 atoms): 1,968 to 5,215 s each on 4 vCPUs (AMD EPYC, Intel Xeon).", "r²SCAN relaxation, 125 runs (160 atoms): 128 to 1,288 s each on 16 vCPUs (AMD EPYC, Intel Xeon).", "HSE06 single point, 4 runs (160 atoms): 514 to 918 s each on 16 vCPUs (AMD EPYC, Intel Xeon)."]}